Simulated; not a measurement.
{"formula": "SrNb4O6", "space_group": "P4/mmm", "property": "optical response and colour of a metal", "method": {"name": "r²SCAN", "program": "dft", "known_error": "In our tests on 21 metals, its reflectance near 633 nm missed the measured one by 4 percentage points in the median, but by 19 to 28 in copper, TiN and AuAl₂, and in an earlier test by 38 in VN."}, "notes": ["The spectrum is that of independent particles, without local fields or spin–orbit coupling. The free electrons' damping isn't calculated, but taken as 0.1 eV. The transitions between bands are smeared by 0.1 eV, and their lifetimes, which would smooth peaks and dips, are left out.", "A reflectance is a flat surface's at normal incidence, and the colour is that of its mirror reflection in daylight. They and ε are means over polarisations. The film is free-standing and has that mean ε, and the sunlight is AM1.5G. The sphere is far smaller than the wavelength, and a value for a range is a mean over photon energy. The dip is the lowest clear local minimum from 390 to 750 nm, and its place is only rough.", "Correlation, which makes the electrons of a narrow d band heavier, is left out, so the real plasma energies are probably lower.", "The lowest plasmon is taken as the first energy at which ε₁ rises through zero with an ε₂ under 2, or under 5 if that zero is sharp. The strongest peak of energy loss can lie far higher. Over 8 eV ε₁ often grazes zero, so the plasmon can be many eV wide, and another zero could have counted. Its energy hasn't been tested against measurement.", "The remaining notes are on the crystal's structure and ground state.", "A crystal with this formula and space group has been made, but this one began from another, predicted structure, and needn't have the same arrangement of atoms."], "values": {"unscreened_plasma_energy_of_free_electrons_eV": 3.38, "least_unscreened_plasma_energy_over_polarisations_eV": 3.11, "polarisation_of_plasmon_and_onset": "across c", "lowest_plasmon_eV": 13.35, "interband_onset_eV": null, "reflectance_percent": {"450 nm": 30, "550 nm": 45, "633 nm": 42, "650 nm": 41}, "permittivity_at_633_nm": {"ε1": 7.7, "ε2": 14}, "dip_in_reflectance": {"wavelength_nm": 460, "reflectance_percent": 29}, "interband_ε2": {"0.5 eV": 5.8, "0.75 eV": 5.8, "1 eV": 5.8, "1.25 eV": 10, "1.5 eV": 10, "2 eV": 14, "3 eV": 11, "5 eV": 6.2}, "colour_CIELAB": {"L*": 72, "a*": -5, "b*": 14, "C*": 14}, "sunlight_absorbed_by_an_opaque_piece_percent": 59, "daylight_through_a_10_nm_film_percent": 36, "width_of_hyperbolic_range_eV": 0.0, "absorption_of_a_small_sphere_in_water_um2_per_um3": {"400 to 700 nm": 17, "700 to 1350 nm": 6.3}, "mean_interband_ε2_from_800_to_2500_nm": 7.7}, "structure": {"cell": {"a": 4.176, "c": 8.083}, "sites": [["Sr", "1a", 0, 0, 0], ["Nb", "2e", 0, 0.5, 0.5], ["Nb", "2h", 0.5, 0.5, 0.2513], ["O", "1b", 0, 0, 0.5], ["O", "1c", 0.5, 0.5, 0], ["O", "4i", 0, 0.5, 0.2368]], "relaxed_in": "r²SCAN", "starting_structure": "a calculated one from the Alexandria database"}, "ground_state": {"method": "r²SCAN", "program": "dft", "energy_above_hull_meV_per_atom": 5, "magnetic_order": "none"}, "notes_on_the_results": {"notes": ["The free electrons' plasma energy is 3.38 eV (3.5 across c and 3.1 along c). The plasmon is given for light polarised across c, where the crystal conducts best. That polarisation's ε₁ first rises through zero at 0.84 eV, but with an ε₂ of 7.2 that is too damped to count as a plasmon. The lowest zero that is sharp, or has little loss, is the plasmon at 13.35 eV.", "Up to 8 eV, the mean ε₂ of the transitions between bands has local peaks of 15 at 2.1 eV, 11 at 3.0 eV and 6.2 at 5.0 eV. For light polarised across c, the ε₂ of the transitions between bands is already over 1 at 0.3 eV, the lowest energy that is looked at, so no onset is given. A clear window, in which it stays under 1 just above the plasmon, is looked for only where the plasmon lies under 5 eV.", "At 633 nm, depending on the polarisation, it reflects 43% across c and 39% along c, a contrast of 4 points.", "Between 0.5 and 5 eV, a small sphere of it in water absorbs with its most prominent peak at 3.50 eV, where its cross-section for each volume is 48 μm² per μm³ and ε is −1.1 + 5.0i for the polarisation that absorbs most. The sphere's plasmon needs ε₁ near −3.5 and a small ε₂.", "From 3.13 eV to 3.74 eV, ε₁ is negative for one polarisation and positive for another, and that is the widest of several such stretches. But to count as hyperbolic it has to be larger in size than ε₂ in both, and no such range is 0.05 eV wide. Within that stretch it comes nearest at 3.32 eV, where ε is −2.6 + 7.0i across c and 2.6 + 6.2i along c."]}, "run_times": {"this_property": ["r²SCAN single point with independent-particle optics (11 atoms, 432 k-points, 70 empty bands): 22 min on 4 vCPUs (AMD EPYC)."]}}